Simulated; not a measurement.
{"formula": "SrMnAgP", "space_group": "P4/nmm", "property": "band gap", "method": {"name": "HSE06, without phonons or spin–orbit coupling", "program": "dft", "known_error": "In our tests HSE06 closed several narrow gaps, of up to 0.3 eV, and an optical one of 0.75 eV. A zero can also be false where the real crystal has a lower symmetry."}, "notes": ["The run keeps the crystal's symmetry, so it could miss a gap that needs orbitals or charges to order.", "The remaining notes are on the crystal's structure and ground state.", "r²SCAN can give a metal moments that are too large, or that the real one lacks, and can choose the wrong order."], "structure": {"origin_choice": 2, "cell": {"a": 3.939, "c": 11.375}, "sites": [["Sr", "2c", 0.25, 0.25, 0.2609], ["Mn", "2a", 0.75, 0.25, 0], ["Ag", "2b", 0.75, 0.25, 0.5], ["P", "2c", 0.25, 0.25, 0.8747]], "relaxed_in": "r²SCAN", "starting_structure": "a calculated one from the Alexandria database"}, "values": {"band_gap_eV": 0.0}, "ground_state": {"method": "r²SCAN", "program": "dft", "energy_above_hull_meV_per_atom": 67, "band_gap_eV": 0.0, "magnetic_order": "antiferromagnetic"}, "run_times": {"this_property": ["HSE06 single point with band energies (8 atoms, 147 k-points, bands at 12 k-points, spin-polarised): 66 s on 16 vCPUs (AMD EPYC).", "HSE06 single point (8 atoms, 147 k-points, spin-polarised): 39 s on 16 vCPUs (AMD EPYC).", "Together these used 28 vCPU-minutes."]}}